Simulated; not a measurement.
{"formula": "MnO", "space_group": "Fm-3m", "property": "a U for most anions' p and metals' d shells, and the gap", "method": {"name": "ACBN0, starting from the crystal as relaxed in r²SCAN+U (U = 1.7 eV on Mn)", "program": "Octopus 16.4; Quantum ESPRESSO 7.5", "run_in": "PBEsol+U by ACBN0", "as_run": ["Octopus calculated a U, less its J, for each shell below, from its own orbitals and occupations by ACBN0, self-consistently in PBEsol, starting from the ground state's magnetic order, without spin–orbit coupling and with no atom moved."], "by_quantity": ["band gap: PBEsol with ACBN0's U's"], "in_general": "ACBN0 gives most anions' p shells and most metals' filled or filling d shells a U, from their Hartree–Fock energy, self-consistently in PBEsol without spin–orbit coupling. Its orbitals aren't orthogonalised, which can change gaps by 1 eV. A magnet starts from its ground state's order, and its orbitals' states aren't searched. On 67 crystals, four magnetic, our tests missed measured gaps by 0.5 eV on average, and by up to 2.4. Octopus calculates the U's and the bands, and Quantum ESPRESSO checks the gap with the same U's. Our own scripts read the gaps from them."}, "notes": ["Octopus calculated a U, less its J, for each shell below, from its own orbitals and occupations by ACBN0, self-consistently in PBEsol, starting from the ground state's magnetic order, without spin–orbit coupling and with no atom moved.", "Hubbard U: Mn 3d 4.69 and O 2p 4.34 eV. No other shell gets one. A state counts towards a U by its share on that shell, so the U is smaller, often by half, where the shell's band mixes with another.", "The band edges were sought on the k-mesh, and at the ground state's own edges and nearest valleys."], "structure": {"cell": {"a": 4.442}, "sites": [["Mn", "4a", 0, 0, 0], ["O", "4b", 0.5, 0.5, 0.5]], "relaxed_in": "r²SCAN+U (U = 1.7 eV on Mn)", "starting_structure": "a measured one from the Crystallography Open Database"}, "values": {"band_gap_by_ACBN0_in_eV": 2.52, "mean_U_of_the_most_electronegative_anion's_p_shell_by_ACBN0_in_eV": 4.3}, "notes_on_the_results": {"notes": ["Band gap: those U's give 2.52 eV (Quantum ESPRESSO, which checks it, gives 2.54 eV). In plain PBEsol, on the same structure, the gap is 0.81 eV.", "Moments in those shells, with the ground state's in atomic spheres after them: Mn 3d 4.54 (4.25) μB."]}, "run_times": {"this_calculation": ["Octopus, PBEsol ACBN0 self-consistent DFT+U ground state with a second run without U (4 atoms, 144 k-points, 20×32×20 real-space grid, spin-polarised): 9.5 min on 16 vCPUs (AMD EPYC)."]}}